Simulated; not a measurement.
{"formula": "Sr5Mg4Ga", "space_group": "P4/mmm", "property": "relaxed structure and formation energy", "method": {"name": "r²SCAN", "program": "dft", "known_error": "On alloys and other crystals with few anions or none in our tests, it missed measured formation enthalpies by 0.05 eV per atom and volumes by 1.5% on average. Its competing phases and elements may have used any of our builds. Put on one zero, their energies agreed within 0.13 meV per atom in nine of ten, but about one magnetic run in fifty ended in another state."}, "notes": ["A learned potential took the relaxation's first steps, and DFT finished it. No distortion of lower symmetry was looked for, except any that an order of spins or orbitals brings, so the crystal may be unstable against one.", "The hull is built from a list of measured and predicted phases of these elements, in the same method. Most of those were relaxed by a learned potential and then loosely by DFT, which in a few left the potential's cell as it was.", "The states at the Fermi level are averaged over about 0.1 eV.", "A label such as Sr1 counts that element's sites, in the structure's order.", "The formation energy is relative to fcc Sr (ferromagnetic in r²SCAN, unlike the real metal; the moments lower that metal by about 8 meV per Sr atom), hcp Mg and α-Ga.", "Our list of phases has no other structure of this formula, so none was compared."], "structure": {"cell": {"a": 4.067, "c": 21.231}, "sites": [["Sr", "1a", 0, 0, 0], ["Sr", "2g", 0, 0, 0.2066], ["Sr", "2g", 0, 0, 0.4136], ["Mg", "2h", 0.5, 0.5, 0.1029], ["Mg", "2h", 0.5, 0.5, 0.3091], ["Ga", "1d", 0.5, 0.5, 0.5]], "relaxed_in": "r²SCAN", "before_relaxation": {"source": "a calculated one from the Alexandria database", "space_group": "P4/mmm", "cell": {"a": 4.071, "c": 21.108}, "sites": [["Sr", "1a", 0, 0, 0], ["Sr", "2g", 0, 0, 0.2063], ["Sr", "2g", 0, 0, 0.4129], ["Mg", "2h", 0.5, 0.5, 0.103], ["Mg", "2h", 0.5, 0.5, 0.3093], ["Ga", "1d", 0.5, 0.5, 0.5]]}}, "values": {"formation_energy_eV_per_atom": -0.116, "energy_above_hull_meV_per_atom": 54, "cohesive_energy_eV_per_atom": 1.98, "band_gap_eV": 0.0, "states_at_fermi_level_per_eV_per_atom": 0.8, "unenhanced_sommerfeld_coefficient_mJ_per_K2_per_mol_of_atoms": 1.88, "density_g_per_cm3": 2.86, "volume_Å3_per_atom": 35.11, "magnetic_order": "none", "dimensions_of_bonding": 3, "is_polar": false, "nearest_neighbours_Å": {"Sr–Ga": 3.41, "Sr–Mg": 3.61}, "neighbours": {"Sr1": "8 Mg at 3.61 Å and 4 Sr at 4.07 Å", "Sr2": "8 Mg (4 at 3.61 and 4 at 3.62 Å) and 4 Sr at 4.07 Å", "Sr3": "4 Ga at 3.41 Å, 4 Mg at 3.63 Å and 5 Sr (1 at 3.67 and 4 at 4.07 Å)", "Mg1": "8 Sr (4 at 3.61 and 4 at 3.62 Å)", "Mg2": "8 Sr (4 at 3.61 and 4 at 3.63 Å)", "Ga": "8 Sr at 3.41 Å [cube]"}, "lowest_mixture_of_other_formulas": [{"formula": "SrMg2", "space_group": "P6_3/mmc", "share_of_atoms": 0.6, "formation_energy_eV_per_atom": -0.111, "structure_is_from": "the Materials Project"}, {"formula": "Sr8Ga7", "space_group": "P2_13", "share_of_atoms": 0.214, "formation_energy_eV_per_atom": -0.481, "structure_is_from": "the Materials Project"}, {"formula": "Sr", "share_of_atoms": 0.186}], "energy_above_that_mixture_meV_per_atom": 54}, "notes_on_the_results": {"notes": ["The relaxed crystal is itself among the listed phases, one from Alexandria.", "No moments survive from a start with parallel spins. The first, coarse run had moments, which died in the relaxation."]}, "run_times": {"relaxation_and_ground_state": ["The learned potential PET-MAD, first guess at the structure, which DFT may not use (10 atoms): 14 s on 4 vCPUs (AMD EPYC).", "r²SCAN single point, 3 runs (10 atoms): from 11 s (98 k-points, light settings) to 18 s (98 k-points, spin-polarised, light settings) on 4 vCPUs (AMD EPYC), summing to 45 s.", "r²SCAN relaxation, 3 runs (10 atoms, 5 steps): from 17 s (288 k-points) to 20 s (128 k-points, spin-polarised) on 16 vCPUs (AMD EPYC), summing to 56 s.", "r²SCAN single point with band energies (10 atoms, 128 k-points, bands at 77 k-points): 10 s on 16 vCPUs (AMD EPYC).", "Together these used 22 vCPU-minutes."]}}